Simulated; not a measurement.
{"formula": "LaPdAu", "space_group": "Cmcm", "property": "Mössbauer parameters", "of": {"nucleus": "197Au"}, "method": {"name": "r²SCAN", "program": "dft", "known_error": "Those of linear gold(I) were 11 to 38% too small, and those of square-planar gold(III) up to 1.9 mm/s off, most of all where the measured one is near zero."}, "notes": ["Spin–orbit coupling is left out, which can move the gradients at and beside Au. In our tests it moved some heavy elements' by next to nothing, and Bi's in Bi₂Se₃ by over half.", "The line was fitted to shifts from −1.47 to +2.45 mm/s, so one outside that range may be further off."], "values": {"sites": {"Au": {"isomer_shift_mm_per_s": null, "quadrupole_splitting_mm_per_s": -1.48, "Vzz_1e21_V_per_m2": -13.9, "asymmetry": 0.12, "Vzz_axis": "along b (along its bonds to La and Pd)"}}}, "structure": {"cell": {"a": 3.866, "b": 17.581, "c": 4.065}, "sites": [["La", "4c", 0, 0.1134, 0.25], ["Pd", "4c", 0, 0.4491, 0.25], ["Au", "4c", 0, 0.2907, 0.25]], "relaxed_in": "r²SCAN", "starting_structure": "a calculated one from the Alexandria database"}, "ground_state": {"method": "r²SCAN", "program": "dft", "energy_above_hull_meV_per_atom": 40, "magnetic_order": "none"}, "notes_on_the_results": {"notes": ["The parameters are for atoms at rest. Velocities are for the γ ray of 77.3 keV. The splitting has the sign of eQVzz, for the ground level's tabulated quadrupole moment Q of +547 mb (Stone, IAEA, INDC(NDS)-0833, 2021).", "At Au the isomer shift comes out as +5.24 mm/s.", "By Löwdin's projections in the DFT code, Au's d orbitals hold 9.67 electrons, and dxy + dx²−y² − (dxz + dyz)/2 − dz² is +0.03, with z along the axis of Vzz. These counts move charge from anions to cations, so they compare only between sites with like neighbours, and to about 0.03 electron. A positive imbalance makes Vzz more positive, but uneven p orbitals, which aren't counted, often outweigh it.", "The isomer shift is against a source in Pt, from the density at the nucleus by a straight line that is fitted to the measured shifts of 12 sites. It misses those by nearly a fifth of their range, so the shift isn't given as a value.", "The remaining notes are on the crystal's structure and ground state.", "The crystal lies 40 meV per atom above another structure of this formula, one built by analogy with a form of LaPdAg, in space group P-62m."]}, "run_times": {"this_property": ["r²SCAN single point with electric field gradients (6 atoms, 2,940 k-points): 2.9 min on 4 vCPUs (Intel Xeon).", "r²SCAN single point with electric field gradients on a coarser k-mesh as a check (6 atoms, 1,404 k-points): 29 s on 4 vCPUs (Intel Xeon).", "r²SCAN single point (6 atoms, 630 k-points): 28 s on 4 vCPUs (AMD EPYC).", "Together these used 15 vCPU-minutes."]}}